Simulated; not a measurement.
{"formula": "EuPd2Al3", "space_group": "P6/mmm", "property": "magnetic ground state among collinear orders", "method": {"name": "r²SCAN", "program": "dft", "known_error": "On compounds whose moments are Eu's in our tests, it told rightly whether a magnet has a net moment or is an antiferromagnet in 40 of 65, gave a net moment to 25 of the 51 antiferromagnets, and gave moments to all 6 that have no magnetic order. Its competing phases and elements may have used one too. Put on one zero, their energies agreed within 0.13 meV per atom in nine of ten, but about one magnetic run in fifty ended in another state."}, "notes": ["The moments are spins alone, and a site's is that within a sphere whose radius is about 0.4 of its atom's shortest bond.", "A label such as Eu1 counts that element's sites, in the structure's order.", "The polarisation is averaged over about 0.1 eV.", "Eu's filled 4f levels lie too high, and can add states of one spin at the Fermi level, so the polarisation may be far too large.", "r²SCAN puts Eu's filled 4f levels too high, which narrows the gap of a compound of divalent Eu or closes it, and its volume can be 5% too small.", "r²SCAN can choose the wrong magnetic order in a metal."], "caution": "Some of these results are doubtful; see the notes after them.", "values": {"magnetic_order": "ferromagnetic", "kind_of_order_is_decided_in_this_method": false, "net_moment_μB_per_formula_unit": 7.12, "magnetisation_T": 0.76, "site_moments_μB": {"Eu1": 6.76, "Eu2": 6.76}, "spin_polarisation_at_fermi_level_percent": 47, "list_of_orders": [{"order": "parallel spins", "energy_meV_per_magnetic_atom": 0}, {"order": "spins opposed in all of the Eu1–Eu1 pairs at 4.26 Å and none of the Eu2–Eu2 pairs at 5.45 Å", "energy_meV_per_magnetic_atom": 0.4}, {"order": "spins opposed in all of the Eu1–Eu1 pairs at 4.26 Å and all of the Eu2–Eu2 pairs at 5.45 Å", "energy_meV_per_magnetic_atom": 0.7}]}, "structure": {"cell": {"a": 9.443, "c": 4.262}, "sites": [["Eu", "1a", 0, 0, 0], ["Eu", "2d", "1/3", "2/3", 0.5], ["Pd", "6l", 0.1844, 0.3688, 0], ["Al", "3f", 0.5, 0, 0], ["Al", "6k", 0.3029, 0, 0.5]], "relaxed_in": "r²SCAN", "starting_structure": "a measured one from the Crystallography Open Database"}, "ground_state": {"method": "r²SCAN", "program": "dft", "energy_above_hull_meV_per_atom": 0}, "notes_on_the_results": {"notes": ["By their coarse meshes of k-points, the list's energies can be several meV off.", "The magnetic order is undecided, since the lowest states are too close to rank with confidence. One of them has opposed spins and no net moment, and the values are for another.", "This is the lowest state found from nine collinear starts. The list's distances and energies, per Eu, are from rougher runs with fewer k-points, on the structure relaxed from parallel spins. With the full k-points, and relaxed only where that promised a gain, the best other state lies 0.7 meV per Eu higher. The list leaves out further states, from +2.1 up."]}}